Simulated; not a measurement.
{"formula": "YSb3S6", "space_group": "P2_1/m", "property": "Seebeck coefficient against doping and temperature", "of": {"carriers": "holes"}, "method": {"name": "Boltzmann equation at a constant relaxation time, on r²SCAN's bands with spin–orbit coupling and without rVV10", "program": "The DFT code and BoltzTraP2 26.3.1", "known_error": "In our only tests with gaps over 1 eV in r²SCAN, on three oxides and TiCoSb, whose gaps reach 2.2 eV, it fell short of all 14 measured coefficients, typically by a third. Our checks add no k-points between the lines that a note describes, so a value can occasionally be off by several times what they show, above all where many bands cross near an edge, as in a supercell."}, "notes": ["Each mass is that of one parabolic band with as many holes and the same conductivity or Seebeck coefficient. Those are of the holes alone, and count the undoped crystal's own among them.", "The values without an axis are for grains of all orientations side by side. In so low a symmetry the axes are the conductivity's principal ones, which are found anew at each doping and temperature.", "While one sign of carrier conducts, the coefficient depends on how the relaxation time changes with energy, and not on its length. The second set of values has scattering in proportion to the density of states, which in doped crystals missed measurements by more, nearly always falling short, and sometimes had the wrong sign.", "The highest power factor is sought among the dopings of 10¹⁷ to 10²¹ per cm³ that give the coefficient the carriers' own sign, and leave the Fermi level within 0.5 eV of the gap.", "Doping only moves the Fermi level in the static crystal's bands, which is crude at 10²¹ per cm³. Phonon drag and polarons are left out, and whether the crystal can be so doped or so heated isn't calculated.", "The remaining notes are on the crystal's structure and ground state.", "Without spin–orbit coupling, a narrow gap in r²SCAN+rVV10 of a compound of Sb, Te, Hg or Tl can be too wide as well as too narrow."], "caution": "Some of these results are doubtful; see the notes after them.", "values": {"net_doping_per_cm3": [1e+18, 1e+19, 1e+20, 1e+21], "seebeck_coefficient_microvolt_per_K": {"300 K": [542, 345, 155, 8], "600 K": [608, 410, 214, 39], "900 K": [567, 444, 247, 71]}, "seebeck_coefficient_with_scattering_by_density_of_states_microvolt_per_K": {"300 K": [510, 313, 133, 17], "600 K": [594, 397, 205, 24], "900 K": [504, 433, 238, 35]}, "seebeck_coefficient_by_axis_microvolt_per_K": {"best conducting": {"300 K": [551, 354, 165, 24], "600 K": [623, 425, 229, 50], "900 K": [582, 461, 264, 79]}, "second": {"300 K": [516, 318, 131, -41], "600 K": [607, 410, 216, 10], "900 K": [600, 440, 240, 51]}, "third": {"300 K": [561, 364, 165, null], "600 K": [574, 375, 168, null], "900 K": [474, 396, 197, 55]}}, "conductivity_over_relaxation_time_1e18_per_ohm_m_s": {"300 K": [0.026, 0.26, 2.4, 15], "600 K": [0.023, 0.22, 2.2, 15], "900 K": [0.022, 0.2, 2.0, 15]}, "conductivity_over_relaxation_time_by_axis_1e18_per_ohm_m_s": {"best conducting": {"300 K": [0.037, 0.37, 3.6, 34], "600 K": [0.035, 0.35, 3.5, 33], "900 K": [0.037, 0.34, 3.4, 31]}, "second": {"300 K": [0.024, 0.24, 2.0, 9.2], "600 K": [0.018, 0.18, 1.7, 9.5], "900 K": [0.017, 0.16, 1.5, 9.6]}, "third": {"300 K": [0.017, 0.17, 1.7, 2.9], "600 K": [0.015, 0.14, 1.3, 3.3], "900 K": [0.012, 0.11, 0.95, 3.7]}}, "undoped_seebeck_coefficient_microvolt_per_K": {"600 K": -280, "900 K": -192}, "undoped_seebeck_coefficient_with_scattering_by_density_of_states_microvolt_per_K": {"600 K": -550, "900 K": -364}, "undoped_seebeck_coefficient_by_axis_microvolt_per_K": {"best conducting": {"600 K": -319, "900 K": -192}, "second": {"600 K": -521, "900 K": -398}, "third": {"600 K": 429, "900 K": 302}}, "undoped_conductivity_over_relaxation_time_1e18_per_ohm_m_s": {"600 K": 0.0002, "900 K": 0.0098}, "undoped_conductivity_over_relaxation_time_by_axis_1e18_per_ohm_m_s": {"best conducting": {"600 K": 0.00033, "900 K": 0.017}, "second": {"600 K": 0.00019, "900 K": 0.0089}, "third": {"600 K": 8.1e-05, "900 K": 0.0037}}, "undoped_carriers_of_each_sign_per_cm3": {"600 K": 3200000000000000.0, "900 K": 1.7e+17}, "fermi_level_below_the_valence_band_top_eV": {"300 K": [-0.1, -0.04, 0.03, 0.27], "600 K": [-0.26, -0.14, 0.0, 0.27], "900 K": [-0.42, -0.25, -0.06, 0.26]}, "conductivity_mass_in_electron_masses": {"300 K": [1.1, 1.1, 1.2, 1.8], "600 K": [1.2, 1.3, 1.3, 1.9], "900 K": [1.4, 1.4, 1.4, 1.9]}, "seebeck_mass_in_electron_masses": {"300 K": [1.5, 1.5, 1.4, null], "600 K": [1.2, 1.2, 1.2, 0.65], "900 K": [1.1, 1.1, 1.0, 0.81]}, "highest_power_factor_over_relaxation_time_1e10_W_per_m_K2_s": {"300 K": 5.9, "600 K": 10, "900 K": 14}, "doping_at_that_power_factor_per_cm3": {"300 K": 9e+19, "600 K": 2e+20, "900 K": 2e+20}, "seebeck_coefficient_at_that_power_factor_microvolt_per_K": {"300 K": 164, "600 K": 178, "900 K": 182}, "gap_of_these_bands_eV": 1.08}, "structure": {"cell": {"a": 11.206, "b": 3.812, "c": 11.558, "beta": 98.69}, "sites": [["Y", "2e", 0.1843, 0.25, 0.0234], ["Sb", "2e", 0.3364, 0.25, 0.4092], ["Sb", "2e", 0.5785, 0.25, 0.1653], ["Sb", "2e", 0.9799, 0.25, 0.7054], ["S", "2e", 0.1178, 0.25, 0.4405], ["S", "2e", 0.2724, 0.25, 0.7925], ["S", "2e", 0.6259, 0.25, 0.4471], ["S", "2e", 0.6236, 0.25, 0.9643], ["S", "2e", 0.793, 0.25, 0.7915], ["S", "2e", 0.9573, 0.25, 0.1101]], "relaxed_in": "r²SCAN+rVV10", "starting_structure": "a calculated one from the Alexandria database"}, "ground_state": {"method": "r²SCAN+rVV10", "program": "dft", "energy_above_hull_meV_per_atom": 4, "magnetic_order": "none"}, "notes_on_the_results": {"notes": ["The undoped crystal's own electrons and holes change the coefficient by 10 μV/K or more up to 10¹⁸ per cm³ at 900 K, and the second set's often at heavier doping and lower temperature too. Those values hang on the gap, and on giving electrons and holes the same relaxation time. r²SCAN usually makes a gap too narrow. HSE06 gives these bands a gap of 1.49 eV.", "The bands have a gap of 1.08 eV, against a gap of 1.10 eV without spin–orbit coupling.", "Within 0.3 eV of their top, the valence bands have maxima at a point near k = (0.17, 0, 0.19) (2 valleys). Here k is in the reciprocal axes of the conventional cell. Valleys with a barrier of under 15 meV between them count as one. Where two bands cross, the interpolation can make the crossing look like a valley.", "The sums count the calculated bands' states within 1.2 eV of the band edges, with BoltzTraP2's limit on the Fermi function's argument (fd._FD_XMAX) set to 60. For the second set, our script finds the mean squared velocity at each energy in bins of 0.005 meV, on up to eight randomly shifted k-meshes.", "BoltzTraP2 interpolated the bands from 361 k-points that symmetry leaves distinct, and misses further points near the edges by about 1 meV. The crystal's lattice planes lie up to 11.4 Å apart, so each k-point near a band edge was put on a line of 12 across the zone, at right angles to those planes. As a check, the sums were repeated with lines of half as many, and with a Fourier series that is smoother from one line to the next, each time with other random shifts. That changes the given tables of Seebeck coefficients and conductivities by 5% or less, with a coefficient's size taken as at least 86 μV/K and at most 500. Any that it changes by over 5%, or doesn't give, is null, as is an axis's coefficient wherever its conductivity is. So is any mass or power factor that rests on one, or itself changes by over 10%, or whose best doping isn't settled. A Seebeck mass is also null where the coefficient is under 10 μV/K in size.", "The undoped values hang on the gap, and the coefficient above all on the assumption that electrons and holes have the same relaxation time. At 600 K they hold only for a perfect crystal, since a real one's defects can outnumber so few carriers. At 300 K so few carriers cross the gap that they aren't given."]}, "run_times": {"this_property": ["r²SCAN single point (20 atoms, 20 k-points): 13 s on 4 vCPUs (AMD EPYC).", "r²SCAN single point (20 atoms, 90 k-points): 14 s on 16 vCPUs (AMD EPYC).", "r²SCAN single point with band energies, 3 runs (20 atoms, 20 k-points): from 9 s (bands at 33 k-points) to 18 s (bands at 71 k-points) on 16 vCPUs (AMD EPYC), summing to 39 s.", "r²SCAN single point with band energies, 2 runs (20 atoms, 20 k-points): 15 s (bands at 11 k-points) and 16 s (bands at 7 k-points) on 4 vCPUs (AMD EPYC).", "r²SCAN+SOC single point with band energies, 3 runs (20 atoms, 20 k-points): from 20 s (bands at 30 k-points) to 59 s (bands at 84 k-points) on 16 vCPUs (AMD EPYC), summing to 2.2 min.", "r²SCAN+SOC single point with band energies (20 atoms, 20 k-points, bands at 192 k-points): 7.8 min on 16 vCPUs (Intel Xeon).", "BoltzTraP2, band interpolation and Boltzmann transport, 3 runs (20 atoms, 15 bands): from 13 s (286 irreducible k-points) to 23 s (361 irreducible k-points) on 4 vCPUs (AMD EPYC), summing to 50 s.", "BoltzTraP2, band interpolation and search for valleys (20 atoms, 15 bands, 175 irreducible k-points): 3 s on 4 vCPUs (AMD EPYC).", "Together these used 3.0 vCPU-hours."]}}